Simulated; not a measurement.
{"formula": "Ni2ZnB", "space_group": "C2/m", "property": "plasma frequency and Fermi velocity", "method": {"name": "r²SCAN", "program": "The DFT code and BoltzTraP2 26.3.1", "known_error": "In our tests on 28 metals, its plasma frequencies missed the measured ones by 13% in the median and were mostly too high, most of all in the magnets Fe and FeSn, at 1.7 and 2.6 times the measured."}, "notes": ["BoltzTraP2 interpolated the bands from 1986 irreducible k-points. The sums over the Fermi surface are at 300 K, without spin–orbit coupling. The plasma frequency is Drude's, unscreened. All electrons are taken to have one mean free path λ, which isn't calculated. Correlations that make electrons heavier are left out."], "values": {"plasma_frequency_eV": 4.73, "rms_fermi_velocity_1e5_m_per_s": 4.99, "resistivity_times_mean_free_path_1e-16_ohm_m2": 11.7, "lowest_plasma_frequency_eV": 3.18, "highest_plasma_frequency_eV": 5.46, "resistivity_times_mean_free_path_along_best_axis_1e-16_ohm_m2": 9.03, "resistivity_times_mean_free_path_along_worst_axis_1e-16_ohm_m2": 22.5}, "structure": {"cell": {"a": 9.445, "b": 2.818, "c": 5.938, "beta": 92.86}, "sites": [["Ni", "4i", 0.0396, 0, 0.3021], ["Ni", "4i", 0.2293, 0, 0.6639], ["Zn", "4i", 0.3693, 0, 0.0328], ["B", "4i", 0.4055, 0, 0.4488]], "relaxed_in": "r²SCAN", "starting_structure": "a calculated one from the Open Quantum Materials Database"}, "ground_state": {"method": "r²SCAN", "program": "dft", "energy_above_hull_meV_per_atom": 1, "magnetic_order": "none"}, "notes_on_the_results": {"notes": ["The plasma frequency is 5.46 eV along b, 5.21 at 4° from the normal to the ab plane and 3.18 at 4° from a, with a root mean square of 4.73. On their own k-mesh, these sums have 0.34 states per eV and atom at the Fermi level.", "The resistivity times λ is 9.03 × 10⁻¹⁶ Ω m² along b, 9.85 at 3° from the normal to the ab plane and 22.5 at 3° from a, with a harmonic mean of 11.7."]}, "run_times": {"this_property": ["r²SCAN single point with band energies, 6 runs (8 atoms, 540 k-points): from 10 s (bands at 257 k-points) to 19 s (bands at 713 k-points) on 16 vCPUs (AMD EPYC), summing to 77 s.", "BoltzTraP2, band interpolation and Boltzmann transport, 3 runs (8 atoms): from 5 s (4 bands, 257 irreducible k-points) to 20 s (5 bands, 1,986 irreducible k-points) on 4 vCPUs (Intel Xeon), summing to 31 s.", "Together these used 23 vCPU-minutes."]}}